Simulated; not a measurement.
{"formula": "FeRhPd2", "space_group": "Pmmn", "property": "relaxed structure and formation energy", "method": {"name": "r²SCAN", "program": "dft", "known_error": "On magnetic metals in our tests, it missed measured formation enthalpies by 0.08 eV per atom and volumes by 2% on average. Its competing phases and elements may have used any of our builds. Put on one zero, their energies agreed within 0.13 meV per atom in nine of ten, but about one magnetic run in fifty ended in another state."}, "notes": ["A learned potential took the relaxation's first steps, and DFT finished it. No distortion of lower symmetry was looked for, except any that an order of spins or orbitals brings, so the crystal may be unstable against one.", "The hull is built from a list of measured and predicted phases of these elements, in the same method. Most of those were relaxed by a learned potential and then loosely by DFT, which in a few left the potential's cell as it was.", "In our tests the cohesive energies of 22 transition metals missed by 0.4 eV per atom on average, and a compound carries its elements' errors in proportion.", "The states at the Fermi level are averaged over about 0.1 eV.", "The formation energy is relative to ferromagnetic bcc Fe, fcc Rh and fcc Pd (ferromagnetic in r²SCAN, unlike the real metal; the moments lower that metal by about 10 meV per Pd atom).", "Our list of phases has no other structure of this formula, so none was compared.", "r²SCAN puts the magnetic metals Cr, Fe and Co too low in energy beside many of their compounds, so one that has been made can seem unstable, most of all where that element is among its competing phases. In our tests, the formation energies of CoSb, Co₂P, Zr₂Co, HfCo₂, FeGe, FeSi and Cr₃Si lay about 0.1 to 0.2 eV per atom above measured ones, but those of Pt's alloys with Cr or Fe (CrPt₃, FePt, FePt₃ and Fe₃Pt) lay about as far below.", "The calculation leaves out spin–orbit coupling, which is strong on Rh, and can change or remove the moments, and with them the order and any gap.", "r²SCAN can give a metal moments that are too large, or that the real one lacks, and can choose the wrong order."], "structure": {"origin_choice": 2, "cell": {"a": 4.397, "b": 5.395, "c": 4.774}, "sites": [["Fe", "2a", 0.25, 0.25, 0.1582], ["Rh", "2b", 0.25, 0.75, 0.1598], ["Pd", "4e", 0.25, 0.001, 0.6665]], "relaxed_in": "r²SCAN", "before_relaxation": {"source": "a calculated one from the Alexandria database", "space_group": "Pmmn", "origin_choice": 2, "cell": {"a": 4.427, "b": 5.464, "c": 4.798}, "sites": [["Fe", "2a", 0.25, 0.25, 0.1589], ["Rh", "2b", 0.25, 0.75, 0.1597], ["Pd", "4e", 0.25, 0.0008, 0.667]]}}, "values": {"formation_energy_eV_per_atom": -0.079, "energy_above_hull_meV_per_atom": 74, "cohesive_energy_eV_per_atom": 4.66, "band_gap_eV": 0.0, "states_at_fermi_level_per_eV_per_atom": 0.64, "unenhanced_sommerfeld_coefficient_mJ_per_K2_per_mol_of_atoms": 1.5, "density_g_per_cm3": 10.9, "volume_Å3_per_atom": 14.16, "magnetic_order": "ferromagnetic", "kind_of_order_is_decided_in_this_method": true, "net_moment_μB_per_formula_unit": 5.17, "dimensions_of_bonding": 3, "is_polar": false, "nearest_neighbours_Å": {"Fe–Rh": 2.67, "Pd–Pd": 2.69}, "neighbours": {"Fe": "4 Rh (2 at 2.67 and 2 at 2.70 Å) and 8 Pd (2 at 2.70, 4 at 2.71 and 2 at 2.77 Å) [anticuboctahedron]", "Rh": "4 Fe (2 at 2.67 and 2 at 2.70 Å) and 8 Pd (4 at 2.71, 2 at 2.72 and 2 at 2.77 Å) [anticuboctahedron]", "Pd": "4 Pd (1 at 2.69 and 3 at 2.71 Å), 4 Fe (1 at 2.70, 2 at 2.71 and 1 at 2.77 Å) and 4 Rh (2 at 2.71, 1 at 2.72 and 1 at 2.77 Å) [anticuboctahedron]"}, "shortest_distances_of_other_pairs_Å": {"Fe–Fe": 3.79, "Rh–Rh": 3.8}, "lowest_mixture_of_other_formulas": [{"formula": "Fe2Pd7", "space_group": "Fmmm", "share_of_atoms": 0.643, "formation_energy_eV_per_atom": -0.157, "structure_is_by_analogy": true}, {"formula": "FeRh7", "space_group": "Fm-3m", "share_of_atoms": 0.191, "formation_energy_eV_per_atom": -0.065, "structure_is_from": "Alexandria"}, {"formula": "FeRh", "space_group": "Pm-3m", "share_of_atoms": 0.167, "formation_energy_eV_per_atom": -0.235, "structure_is_from": "the Materials Project"}], "energy_above_that_mixture_meV_per_atom": 74}, "run_times": {"relaxation_and_ground_state": ["The learned potential PET-OMat, first guess at the structure, which DFT may not use (8 atoms): 6 s on 4 vCPUs (AMD EPYC).", "r²SCAN single point, 8 runs (8 atoms): from 6 s (300 k-points, light settings) to 23 s (288 k-points, spin-polarised, light settings) on 4 vCPUs, summing to 1.7 min.", "r²SCAN single point, 11 runs (spin-polarised): from 11 s to 33 s (both of those: 16 atoms, 144 k-points, light settings) on 16 vCPUs, summing to 3.6 min.", "r²SCAN relaxation, 4 runs (spin-polarised): from 8 s (8 atoms, 336 k-points, 5 steps) to 52 s (16 atoms, 168 k-points, 5 steps) on 16 vCPUs, summing to 1.8 min.", "r²SCAN single point with band energies (8 atoms, 784 k-points, bands at 320 k-points, spin-polarised): 24 s on 16 vCPUs (Intel Xeon).", "Together these used 1.7 vCPU-hours."]}}